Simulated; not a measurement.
{"formula": "Sc4AgIn", "space_group": "C2/m", "property": "electric field gradients and quadrupole couplings", "method": {"name": "r²SCAN", "program": "dft", "known_error": "In our tests on 74 crystals, none a known magnet or with a U, 83 quadrupole couplings lay typically 10% from the measured ones, but small ones can be far off, and in four salts with nearly degenerate d orbitals Fe's Mössbauer splittings were mostly 1.6 to 3 times too large."}, "notes": ["The gradients are for atoms at rest. Vzz is the tensor's principal value of largest size. A coupling is the size of eQVzz/h, for the isotope's tabulated quadrupole moment Q (Stone, IAEA, INDC(NDS)-0833, 2021). A site's number counts its element's sites in the structure's order.", "Spin–orbit coupling is left out, which can move the gradients at and beside In. In our tests it moved some heavy elements' by next to nothing, and Bi's in Bi₂Se₃ by over half.", "The gradients are those of the magnetic state, whose order, uneven filling of the orbitals or slight distortion can give a site a gradient or an asymmetry that the structure's symmetry forbids. Where it makes a site's atoms differ, the largest is given. An NQR line leaves out the hyperfine field of that order, which would split it.", "The remaining notes are on the crystal's structure and ground state.", "r²SCAN can give a metal moments that are too large, or that the real one lacks, and can choose the wrong order."], "caution": "Some of these results are doubtful; see the notes after them.", "values": {"sites": {"Sc1": {"Vzz_1e21_V_per_m2": 0.77, "asymmetry": 0.27, "isotope": "45Sc", "quadrupole_coupling_size_MHz": 4.11, "highest_NQR_line_MHz": 0.873}, "Sc2": {"Vzz_1e21_V_per_m2": -0.5, "asymmetry": 0.66, "isotope": "45Sc", "quadrupole_coupling_size_MHz": 2.64, "highest_NQR_line_MHz": 0.539}, "Ag": {"Vzz_1e21_V_per_m2": -7.23, "asymmetry": 0.62}, "In": {"Vzz_1e21_V_per_m2": 6.65, "asymmetry": 0.3, "Vzz_axis": "along b", "isotope": "115In", "quadrupole_coupling_size_MHz": 124, "highest_NQR_line_MHz": 20.5}}}, "structure": {"cell": {"a": 11.22, "b": 3.51, "c": 7.208, "beta": 108.6}, "sites": [["Sc", "4i", 0.3389, 0, 0.6821], ["Sc", "4i", 0.3488, 0, 0.16], ["Ag", "2a", 0, 0, 0], ["In", "2c", 0, 0, 0.5]], "relaxed_in": "r²SCAN", "starting_structure": "a calculated one from the Alexandria database"}, "ground_state": {"method": "r²SCAN", "program": "dft", "energy_above_hull_meV_per_atom": 67, "magnetic_order": "ferromagnetic"}, "notes_on_the_results": {"notes": ["By Löwdin's projections, In's p orbital along the axis of Vzz holds 0.83 electrons, and the two across it 1.06 each on average. These counts move charge from anions to cations, so they compare only between sites with like neighbours, and to about 0.03 electron. In our tests such counts followed large changes of a gradient, but not always those of about 10%.", "At Sc1, Sc2 and Ag, a coarser mesh of k-points may change the gradient by up to a quarter, or by 0.04 × 10²¹ V/m² where it is small.", "The remaining notes are on the crystal's structure and ground state.", "The crystal's relaxation moved far from the starting structure."]}, "run_times": {"this_property": ["r²SCAN single point with electric field gradients, 2 runs (6 atoms, spin-polarised): 93 s (1,620 k-points) and 3.7 min (3,240 k-points) on 16 vCPUs (Intel Xeon).", "r²SCAN single point (6 atoms, 784 k-points, spin-polarised): 59 s on 16 vCPUs (Intel Xeon).", "Together these used 1.7 vCPU-hours."]}}